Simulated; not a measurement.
{"formula": "Co2Te3", "space_group": "R-3c", "property": "plasma frequency and Fermi velocity", "method": {"name": "r²SCAN", "program": "The DFT code and BoltzTraP2 26.3.1", "known_error": "In our tests on 28 metals, its plasma frequencies missed the measured ones by 13% in the median and were mostly too high, most of all in the magnets Fe and FeSn, at 1.7 and 2.6 times the measured."}, "notes": ["BoltzTraP2 interpolated the bands from 2045 irreducible k-points. The sums over the Fermi surface are at 300 K, without spin–orbit coupling. The plasma frequency is Drude's, unscreened. All electrons are taken to have one mean free path λ, which isn't calculated. Correlations that make electrons heavier are left out.", "These are the figures of the magnetic order that is given, and can change much with that order.", "The remaining notes are on the crystal's structure and ground state.", "r²SCAN can give a metal moments that are too large, or that the real one lacks, and can choose the wrong order.", "r²SCAN puts the magnetic metals Cr, Fe and Co too low in energy beside many of their compounds, so this crystal's energy above the hull may be too high."], "caution": "The crystal's structure or ground state is in some doubt; see the notes after the results.", "values": {"plasma_frequency_eV": 2.68, "rms_fermi_velocity_1e5_m_per_s": 4.56, "resistivity_times_mean_free_path_1e-16_ohm_m2": 35.8, "lowest_plasma_frequency_eV": 2.36, "highest_plasma_frequency_eV": 3.21, "resistivity_times_mean_free_path_along_best_axis_1e-16_ohm_m2": 28.1, "resistivity_times_mean_free_path_along_worst_axis_1e-16_ohm_m2": 41.5, "spin_polarisation_of_current_percent": 92}, "structure": {"cell": {"a": 6.751, "c": 15.927}, "sites": [["Co", "12c", 0, 0, 0.162], ["Te", "18e", 0.3247, 0, 0.25]], "relaxed_in": "r²SCAN", "starting_structure": "a calculated one from the Alexandria database"}, "ground_state": {"method": "r²SCAN", "program": "dft", "energy_above_hull_meV_per_atom": 73, "magnetic_order": "ferromagnetic", "kind_of_order_is_decided_in_this_method": false}, "notes_on_the_results": {"notes": ["The plasma frequency is 2.36 eV in the ab plane and 3.21 along c, with a root mean square of 2.68.", "The resistivity times λ is 41.5 × 10⁻¹⁶ Ω m² in the ab plane and 28.1 along c, with a harmonic mean of 35.8.", "The mean plasma frequency is 2.62 eV for the majority spin and 0.54 eV for the minority spin, which add in squares. In these sums the two spins have 0.21 and 0.07 states per eV and atom, with root-mean-square velocities of 5.14 and 1.86 × 10⁵ m/s. With one relaxation time, the current's spin polarisation is 92%, in favour of the majority spin.", "The remaining notes are on the crystal's structure and ground state.", "The magnetic order is undecided, since the lowest states are too close to rank with confidence."]}, "run_times": {"this_property": ["r²SCAN single point with band energies, 13 runs (10 atoms, 448 k-points, spin-polarised): from 16 s (bands at 44 k-points) to 70 s (bands at 511 k-points) on 16 vCPUs (AMD EPYC), summing to 11 min.", "BoltzTraP2, band interpolation and Boltzmann transport, 5 runs (10 atoms, 10 bands): from 3 s (44 irreducible k-points) to 28 s (2,045 irreducible k-points) on 4 vCPUs (AMD EPYC), summing to 50 s.", "Together these used 3.0 vCPU-hours."]}}